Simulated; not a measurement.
{"formula": "C12H9N2O5PV", "space_group": "P2_1/m", "property": "relaxed structure and formation energy", "method": {"name": "r²SCAN+rVV10", "program": "dft", "known_error": "On molecular and organic crystals with hydrogen in our tests, none with a Hubbard U, it put 14 formation energies 0.1 eV per atom below their measured enthalpies, and made volumes 5% too small, on average. Its competing phases and elements may have used any of our builds. Put on one zero, their energies agreed within 0.13 meV per atom in nine of ten, but about one magnetic run in fifty ended in another state."}, "notes": ["The hull is built from a list of measured and predicted phases of these elements, in the same method. Most of those were relaxed by a learned potential and then loosely by DFT, which in a few left the potential's cell as it was.", "In our tests the cohesive energies of 22 transition metals missed by 0.4 eV per atom on average, and a compound carries its elements' errors in proportion.", "The formation energy leaves out zero-point energy, which matters with so much hydrogen.", "An organic compound can lie far above the hull and still keep, since its bonds change only over high barriers.", "The groups are judged by their atoms' distances, and leave out bonds to metals.", "A label such as N1 counts that element's sites, in the structure's order.", "Our list of phases has no other structure of this formula, so none was compared.", "Without a U, the gap in r²SCAN+rVV10 of a compound with moments on an open d shell can be several times too narrow.", "r²SCAN+rVV10 can choose the wrong magnetic order, or give one to a crystal that really has none."], "structure": {"cell": {"a": 9.649, "b": 6.318, "c": 9.896, "beta": 102.92}, "sites": [["N", "2e", 0.0767, 0.25, 0.3256], ["N", "2e", 0.2952, 0.25, 0.1995], ["H", "2e", 0.2419, 0.25, 0.8], ["H", "2e", 0.4402, 0.25, 0.6899], ["H", "2e", 0.4844, 0.25, 0.9531], ["H", "2e", 0.5087, 0.25, 0.2134], ["H", "2e", 0.6875, 0.25, 0.1153], ["H", "2e", 0.7448, 0.25, 0.3758], ["H", "2e", 0.7749, 0.25, 0.8964], ["H", "2e", 0.9745, 0.25, 0.7804], ["H", "2e", 0.9979, 0.25, 0.5021], ["V", "2e", 0.2939, 0.25, 0.4298], ["C", "2e", -0.0054, 0.25, 0.8928], ["C", "2e", 0.0472, 0.25, 0.1852], ["C", "2e", 0.1378, 0.25, 0.9718], ["C", "2e", 0.1636, 0.25, 0.1179], ["C", "2e", 0.2569, 0.25, 0.9121], ["C", "2e", 0.3913, 0.25, 0.9973], ["C", "2e", 0.4059, 0.25, 0.1414], ["C", "2e", 0.7962, 0.25, 0.175], ["C", "2e", 0.8272, 0.25, 0.3177], ["C", "2e", 0.8837, 0.25, 0.9569], ["C", "2e", 0.9071, 0.25, 0.1044], ["C", "2e", 0.9694, 0.25, 0.3898], ["P", "2e", 0.6193, 0.25, 0.5954], ["O", "2e", 0.2688, 0.25, 0.5862], ["O", "2e", 0.5018, 0.25, 0.4626], ["O", "2e", 0.5444, 0.25, 0.7239], ["O", "4f", 0.2847, 0.557, 0.3927]], "relaxed_in": "r²SCAN+rVV10", "before_relaxation": {"source": "a measured one from the Crystallography Open Database", "space_group": "P2_1/m", "cell": {"a": 9.815, "b": 6.372, "c": 9.919, "beta": 102.75}, "sites": [["N", "2e", 0.0831, 0.25, 0.3254], ["N", "2e", 0.2975, 0.25, 0.2005], ["H", "2e", 0.2485, 0.25, 0.8177], ["H", "2e", 0.4676, 0.25, 0.7095], ["H", "2e", 0.472, 0.25, 0.962], ["H", "2e", 0.4928, 0.25, 0.1991], ["H", "2e", 0.7203, 0.25, 0.1288], ["H", "2e", 0.77, 0.25, 0.3652], ["H", "2e", 0.8056, 0.25, 0.9052], ["H", "2e", 0.9842, 0.25, 0.7992], ["H", "2e", 0.9904, 0.25, 0.4832], ["V", "2e", 0.2974, 0.25, 0.4311], ["C", "2e", 0.002, 0.25, 0.8953], ["C", "2e", 0.0529, 0.25, 0.1844], ["C", "2e", 0.1405, 0.25, 0.972], ["C", "2e", 0.1656, 0.25, 0.1168], ["C", "2e", 0.2593, 0.25, 0.9133], ["C", "2e", 0.3927, 0.25, 0.9989], ["C", "2e", 0.4038, 0.25, 0.1422], ["C", "2e", 0.813, 0.25, 0.1771], ["C", "2e", 0.8422, 0.25, 0.3182], ["C", "2e", 0.8963, 0.25, 0.9587], ["C", "2e", 0.9161, 0.25, 0.1054], ["C", "2e", 0.9727, 0.25, 0.3872], ["P", "2e", 0.6208, 0.25, 0.5954], ["O", "2e", 0.2622, 0.25, 0.5819], ["O", "2e", 0.5024, 0.25, 0.4677], ["O", "2e", 0.5564, 0.25, 0.7251], ["O", "4f", 0.2879, 0.5596, 0.3975]]}}, "values": {"formation_energy_eV_per_atom": -0.597, "energy_above_hull_meV_per_atom": 166, "cohesive_energy_eV_per_atom": 5.46, "band_gap_eV": 1.2, "gap_is_direct": true, "least_direct_gap_eV": 1.2, "density_g_per_cm3": 1.94, "volume_Å3_per_atom": 9.8, "magnetic_order": "antiferromagnetic", "kind_of_order_is_decided_in_this_method": true, "net_moment_μB_per_formula_unit": 0.0, "covalent_groups_of_non_metals_per_formula_unit": {"C12H8N2": 1, "HPO4": 1}, "dimensions_of_bonding": 1, "is_polar": false, "nearest_neighbours_Å": {"H–O": 0.99, "H–C": 1.08, "N–C": 1.32, "C–C": 1.36, "P–O": 1.52, "V–O": 1.62}, "neighbours": {"N1 and N2": "2 C at 1.32 to 1.35 Å (119° apart) and 1 V at 2.12 to 2.28 Å", "H1, H3, H4, H5, H6, H7, H8 and H9": "1 C at 1.08 to 1.09 Å", "H2": "1 O at 0.99 Å, facing 1 O at 1.74 Å (O–H···O 164°)", "V": "4 O (1 at 1.62, 1 at 1.96 and 2 at 1.97 Å) and 2 N at 2.12 and 2.28 Å [VO₄N₂ octahedron, uneven bonds, angles 75 to 102°]", "C1, C5, C6, C8, C9 and C10": "1 H at 1.08 to 1.09 Å and 2 C at 1.36 to 1.43 Å (C–C–C 119 to 121°)", "C2 and C4": "1 N at 1.34 to 1.35 Å and 2 C at 1.41 to 1.43 Å", "C3 and C11": "3 C at 1.40 to 1.43 Å", "C7 and C12": "1 H at 1.08 Å, 1 N at 1.32 to 1.33 Å and 1 C at 1.40 Å (N–C–C 122°)", "P": "4 O (2 at 1.52, 1 at 1.53 and 1 at 1.60 Å)", "O1": "1 V at 1.62 Å", "O2 and O4": "1 P at 1.52 to 1.53 Å and 1 V at 1.96 to 1.97 Å (P–O–V 133 to 141°)", "O3": "1 H at 0.99 Å and 1 P at 1.60 Å"}, "lowest_mixture_of_other_formulas": [{"formula": "NH4V(NH3)O(PO4)", "space_group": "P2_1", "share_of_atoms": 0.533, "formation_energy_eV_per_atom": -1.389, "structure_is_from": "the Materials Project"}, {"formula": "C", "share_of_atoms": 0.383}, {"formula": "CH4", "space_group": "I-43m", "share_of_atoms": 0.083, "formation_energy_eV_per_atom": -0.258, "structure_is_from": "the Materials Project"}], "energy_above_that_mixture_meV_per_atom": 166}, "measured": ["Measured at 295 K: a = 9.815 Å, b = 6.372 Å, c = 9.919 Å and β = 102.75° (Fu et al., Acta Crystallographica E, 2004; COD 2204358). The relaxed volume is 2.8% smaller. In the measured cell, the relaxed fractional coordinates put every atom but H within 0.17 Å of its measured place, and every H within 0.32 Å. A measured place of H is often rough, above all where it was found with X-rays, which hardly see H and put it too near the atom that it is bonded to."], "notes_on_the_results": {"notes": ["DFT reaches this structure both by itself and after a learned potential has taken the relaxation's first steps. No distortion of lower symmetry was looked for, except any that an order of spins or orbitals brings, so the crystal may be unstable against one.", "Through its 2 N and 4 O, V shares corners with 3 P. Through its 4 O, P shares corners with 3 V. That count leaves out C.", "The strongest bonds, judged by their lengths, form chains, and the shortest contact between those is H–H at 2.16 Å. Between atoms other than H it is C–O at 3.25 Å.", "The formation energy is relative to N₂ molecules, H₂ molecules, bcc V, graphite, black P (measured enthalpies usually start from red P or else from white P, which lies higher) and O₂ molecules.", "The band gap is direct, at the zone-boundary point k = (0, 0, 0.5). The valence bands are as high at the zone-boundary point k = (0.5, 0, 0), to within 0.01 eV. Here k is in the reciprocal axes of the conventional cell."]}, "run_times": {"relaxation_and_ground_state": ["The learned potential PET-OMat, first guess at the structure, which DFT may not use (60 atoms): 30 s on 4 vCPUs (AMD EPYC).", "r²SCAN+rVV10 single point, 15 runs: from 8 s (60 atoms, 12 k-points, light settings) to 39 s (60 atoms, 18 k-points, spin-polarised) on 16 vCPUs, summing to 4.4 min.", "r²SCAN+rVV10 relaxation, 4 runs (60 atoms, spin-polarised): from 36 s (18 k-points, 10 steps) to 87 s (72 k-points, 2 steps) on 16 vCPUs (AMD EPYC), summing to 4.0 min.", "r²SCAN+rVV10 single point with band energies, 2 runs (60 atoms, 72 k-points, spin-polarised): 86 s (bands at 21 k-points) and 2.0 min (bands at 74 k-points) on 16 vCPUs (AMD EPYC).", "Together these used 3.2 vCPU-hours."]}}